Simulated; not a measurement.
{"formula": "AlGe", "space_group": "Cmc2_1", "property": "Bader charges", "method": {"name": "r²SCAN, with Bader's analysis of the density", "program": "our DFT code", "known_error": "In our tests on over 100 crystals, our DFT code's and VASP's mean charges of an element differed by 0.01 e in the median, and by about 0.3 e at most, in perchlorates, where our DFT code's match a calculation with all the electrons."}, "notes": ["A Bader charge is not an oxidation state: in a salt it's usually smaller, and in an alloy it also counts how the atoms share the space.", "Our own script averages the atoms' charges, and gives any maximum of the density on a bond between two like atoms of a non-metal or metalloid to those atoms.", "Electrons between the atoms, as in an electride, count as an atom's unless the density has a maximum there."], "values": {"mean_charges_e": {"Al": 1.73, "Ge": -1.73}, "mean_basin_volumes_Å3": {"Al": 9.6, "Ge": 33.5}}, "structure": {"cell": {"a": 3.004, "b": 7.944, "c": 7.234}, "sites": [["Al", "4a", 0, 0.1482, 0], ["Ge", "4a", 0, 0.1299, 0.343]], "relaxed_in": "r²SCAN", "starting_structure": "a calculated one from the Alexandria database"}, "ground_state": {"method": "r²SCAN", "program": "our DFT code", "energy_above_hull_meV_per_atom": 70, "magnetic_order": "none"}, "run_times": {"this_property": ["Our DFT code, r²SCAN single point with Bader charges (4 atoms, 2,520 k-points): 21 s on 4 vCPUs (AMD EPYC)."]}}